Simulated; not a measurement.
{"formula": "CaIn2F8", "space_group": "C2/m", "property": "refractive index and optical absorption", "method": {"name": "r²SCAN by independent particles, moved to HSE06's gap, without excitons, local fields, phonons or spin–orbit coupling", "program": "dft", "known_error": "In our tests on 54 crystals with direct gaps over 1.2 eV, it missed the refractive index measured below the gap by 3% on average, while Abbe numbers were about a quarter too high, and absorption near the edge was often only half the measured."}, "notes": ["The onsets rest on HSE06's gap, which is too narrow in such halides, and leave out excitons, which lower a real edge and so take back part of that error. In our tests on five, that gap lay from 1.5 eV under the measured edge of absorption to 0.3 above it.", "The remaining notes are on the crystal's structure and ground state.", "The gap of a halide in r²SCAN is typically 25 to 35% too narrow, by our tests."], "values": {"refractive_index_at_long_wavelengths": 1.56, "electronic_permittivity": 2.43, "refractive_index_at_589_nm": 1.57, "refractive_index_at_589_nm_by_polarisation": {"at 30° from c": 1.55, "at 18° from a": 1.57, "along b": 1.58}, "birefringence_at_long_wavelengths": 0.031, "birefringence_at_589_nm": 0.032, "abbe_number": 79, "onset_of_direct_absorption_at_1_per_μm_eV": 6.51, "onset_above_band_gap_eV": 0.1, "onset_of_direct_absorption_at_10_per_μm_eV": 7.4, "direct_absorption_at_589_nm_per_μm": 0, "efficiency_of_an_ideal_solar_cell_0.5_μm_thick_by_direct_absorption_percent": 0.0}, "structure": {"cell": {"a": 6.583, "b": 9.733, "c": 4.075, "beta": 102.3}, "sites": [["Ca", "2a", 0, 0, 0], ["In", "4h", 0, 0.3213, 0.5], ["F", "4g", 0, 0.2434, 0], ["F", "4i", 0.3771, 0, 0.202], ["F", "8j", 0.1911, 0.1337, 0.5791]], "relaxed_in": "r²SCAN", "starting_structure": "a calculated one from the Alexandria database"}, "ground_state": {"method": "r²SCAN", "program": "dft", "energy_above_hull_meV_per_atom": 31, "magnetic_order": "none"}, "notes_on_the_results": {"notes": ["Every transition is moved up by 1.41 eV, which makes the least direct gap 6.43 eV, as in HSE06. The band gap in HSE06 is 6.41 eV, and without phonons nothing is absorbed between the two.", "The transition across r²SCAN's least direct gap, at Γ, is allowed: its Kane energy 2|p|²/m is 1.35 eV, as a mean over polarisations.", "Some polarisation reaches 1 per μm at 6.44 eV, and at 6.86 eV all of them do, a spread of 0.42 eV. The first polarisation lies at 19° from c and the last along b, 90° apart.", "Up to 13 eV, the mean ε₂, smoothed by 0.1 eV, has peaks of 1.3 at 9.3 eV and 2.3 at 11.9 eV."]}, "run_times": {"this_property": ["HSE06 single point with band energies (11 atoms, 45 k-points, bands at 7 k-points): 8 s on 16 vCPUs (AMD EPYC).", "r²SCAN single point with independent-particle optics (11 atoms, 144 k-points, 72-point k-mesh for the optics, 81 bands, k·p interpolation between the k-points): 34 s on 4 vCPUs (AMD EPYC).", "r²SCAN single point with independent-particle optics (11 atoms, 144 k-points, 1 k-point for the optics, 25 empty bands): 13 s on 4 vCPUs (AMD EPYC).", "Together these used 5.3 vCPU-minutes."]}}